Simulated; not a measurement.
{"formula": "Au5SnGe", "space_group": "P4/mmm", "property": "orbital make-up of the electronic states", "method": {"name": "r²SCAN, with Löwdin's projections of the states", "program": "our DFT code", "known_error": "In our tests on 61 crystals, our DFT code and VASP agreed within 0.05 eV on a centre and 1 point on a share nine times in ten, but another choice of orbitals often changes a share by 10 to 60% of itself, and typically moves a centre by 0.1 eV, or by 0.3 for an early metal's d and 0.7 for a metal's p."}, "notes": ["Our DFT code projects the states on free atoms' orbitals, made orthogonal by Löwdin's method, and our own script averages over energy, so counts and shares are approximate.", "A shell's centre is the mean energy of the middle 80% of its filled states, over all its element's atoms, and its marks are the means around their 10% and 90% points. Its count includes its share of the bonds, so a formally empty shell has one too.", "Energies are from the Fermi level, and states are counted down to −12 eV, or −17 for Sn 5s, Sn 5p, Ge 4s and Ge 4p. A shell may have gaps between its marks, so its centre is a mean and needn't be a level. Weight in a distant band can pull a mark far out, and the centre too.", "Densities of states are of both spins, and are converged to about 5%, except beside narrow peaks and in dips. Those at the Fermi level are averaged over about 0.1 eV, so beside a steep edge they take in its tail.", "The rest of the states lies in shells that aren't named, such as most elements' outer s, or in no orbital, as between the atoms. Most metals' empty p shells aren't projected on, so their neighbours' counts and shares take in part of that weight.", "These states are calculated without spin–orbit coupling, which would split Au 5d and Sn 5p."], "values": {"filled_shells": {"Au 5d": {"electrons_per_atom": 9.7, "centre_eV": -4.61, "lower_mark_eV": -6.3, "upper_mark_eV": -2.9}, "Sn 5s": {"electrons_per_atom": 1.7, "centre_eV": -7.0, "lower_mark_eV": -9.6, "upper_mark_eV": -0.9}, "Sn 5p": {"electrons_per_atom": 2.8, "centre_eV": -3.96, "lower_mark_eV": -7.0, "upper_mark_eV": -0.6}, "Ge 4s": {"electrons_per_atom": 1.7, "centre_eV": -8.86, "lower_mark_eV": -11.1, "upper_mark_eV": -1.1}, "Ge 4p": {"electrons_per_atom": 3.0, "centre_eV": -4.41, "lower_mark_eV": -7.2, "upper_mark_eV": -0.8}}, "states_at_the_fermi_level_per_eV_per_atom": 0.33, "mean_states_per_eV_per_atom_in_ranges_from_the_fermi_level": {"−1.5 to 0 eV": 0.39, "−0.3 to 0 eV": 0.38, "0 to 0.3 eV": 0.29, "0 to 1.5 eV": 0.26}, "shares_at_the_fermi_level_percent": {"Au 5d": 22, "Sn 5p": 20, "Ge 4p": 16, "Sn 5s": 8, "Ge 4s": 5, "the rest": 29}, "states_at_the_fermi_level_per_eV_per_atom_of_its_element": {"Au 5d": 0.1, "Sn 5s": 0.18, "Sn 5p": 0.45, "Ge 4s": 0.13, "Ge 4p": 0.37}}, "structure": {"cell": {"a": 4.427, "c": 6.88}, "sites": [["Au", "1a", 0, 0, 0], ["Au", "4i", 0, 0.5, 0.2855], ["Sn", "1c", 0.5, 0.5, 0], ["Ge", "1b", 0, 0, 0.5]], "relaxed_in": "r²SCAN", "starting_structure": "a calculated one from the Alexandria database"}, "ground_state": {"method": "r²SCAN", "program": "our DFT code", "energy_above_hull_meV_per_atom": 97, "magnetic_order": "none"}, "notes_on_the_results": {"notes": ["Within 1.5 eV of the Fermi level the density of states, per eV and atom and averaged over about 0.1 eV, is highest (0.43) at −1.15 eV. Within 1.5 eV of the Fermi level it is lowest (0.20) at +0.75 eV."]}, "run_times": {"this_property": ["Our DFT code, r²SCAN single point with density of states (7 atoms, 320 k-points, 2,250-point k-mesh for the density of states): 48 s on 4 vCPUs (AMD EPYC)."]}}